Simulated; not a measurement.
{"formula": "Rb3Pr3P4S16", "space_group": "P-1", "property": "point defect", "of": {"defect": "Zr on Pr's site", "site": ["Pr", "2i", 0.2681, 0.9836, 0.5254]}, "method": {"name": "HSE06 supercell at one k-point, with the atoms held where r²SCAN+rVV10 left them after a search in PBEsol, and corrected for its size", "program": "VASP 6.6.1, with our DFT code for the band gap and the permittivities, and pydefect 0.10.1 for the correction"}, "notes": ["Charges from +1 to −1 were calculated, in a supercell of 104 atoms whose images lie 12.8 Å apart. There, at one mean-value k-point, away from Γ, VASP relaxed 13 defect structures with PBEsol, and then, with r²SCAN+rVV10, the best at each charge that the defect held. A relaxation stops, often at its first step in the second functional, once it is predicted to gain under 4 meV more in the first or 8 meV in the second, and that gain is counted. One that runs out of steps may have up to 50 meV left. The size correction (after Kumagai and Oba) uses a static permittivity of 6.2 to 9.6 by axis. Of three sites it is on the one that is lowest at a charge of +1, by 0.01 and 0.17 eV in PBEsol. Its other charges were started only there, and on another site its levels may differ.", "Where Zr has a partly filled d or f shell, its levels are less sure, since its structures and spins come from semilocal functionals, and a hybrid too can misplace such a shell.", "Only the nearest neighbours are listed, so longer bonds may be left out.", "The remaining notes are on the crystal's structure and ground state.", "Pr is calculated as trivalent, with its 4f electrons held in the core, so their moment and levels are left out. Its PAW file is pslibrary's, regenerated with an added f projector that was set by agreement with VASP.", "The gap in r²SCAN+rVV10 is usually too narrow, but the 4f levels that are left out, above all Pr's and Tb's, can really lie inside a wide gap, and make the real one narrower still."], "caution": "Some of these results are doubtful; see the notes after them.", "structure": {"cell": {"a": 9.267, "b": 10.505, "c": 14.499, "alpha": 83.52, "beta": 87.93, "gamma": 80.34}, "sites": [["Rb", "2i", 0.1105, 0.1901, 0.2537], ["Rb", "2i", 0.231, 0.4207, 0.6492], ["Rb", "2i", 0.2934, 0.9181, 0.923], ["Pr", "2i", 0.2462, 0.4685, 0.9978], ["Pr", "2i", 0.2571, 0.7193, 0.2644], ["Pr", "2i", 0.2681, 0.9836, 0.5254], ["P", "2i", 0.0329, 0.2791, 0.9021], ["P", "2i", 0.0528, 0.7465, 0.489], ["P", "2i", 0.4944, 0.4281, 0.1848], ["P", "2i", 0.4928, 0.0647, 0.6853], ["S", "2i", 0.0011, 0.6839, 0.9612], ["S", "2i", 0.0589, 0.9133, 0.3959], ["S", "2i", 0.0581, 0.876, 0.1244], ["S", "2i", 0.0752, 0.5581, 0.1751], ["S", "2i", 0.1279, 0.5891, 0.4228], ["S", "2i", 0.1569, 0.2522, 0.4667], ["S", "2i", 0.1799, 0.747, 0.6011], ["S", "2i", 0.252, 0.2593, 0.883], ["S", "2i", 0.2732, 0.0803, 0.7038], ["S", "2i", 0.2862, 0.6311, 0.8281], ["S", "2i", 0.3957, 0.9414, 0.1949], ["S", "2i", 0.3943, 0.2885, 0.1389], ["S", "2i", 0.43, 0.4662, 0.314], ["S", "2i", 0.4436, 0.6016, 0.0959], ["S", "2i", 0.4476, 0.1016, 0.3789], ["S", "2i", 0.4511, 0.7852, 0.4058]], "relaxed_in": "r²SCAN+rVV10", "starting_structure": "a measured one from the Crystallography Open Database"}, "values": {"host_band_gap_eV": 3.27, "stable_charges": [1, 0], "transition_levels": [{"charges": "+1/0", "above_valence_band_eV": 2.11, "below_conduction_band_eV": 1.16}]}, "ground_state": {"method": "r²SCAN+rVV10", "program": "our DFT code", "energy_above_hull_meV_per_atom": 0, "magnetic_order_without_4f_moments": "none"}, "notes_on_the_results": {"notes": ["VASP then ran HSE06 on three of the defect's structures and on the perfect cell, with the atoms held. Those are the states that were stable in r²SCAN or might become so, with any other spin that lay lowest in PBEsol but that neither of the two could hold, and the hybrid hasn't tested any other charge. The valence-band top is the perfect cell's highest level, moved by r²SCAN's step from its k-point to the true top, and the gap of 3.3 eV is HSE06's by our DFT code. The 4f electrons of Pr are held in the core, so any band edge, level or trapping that they would bring is left out.", "As the Fermi level rises through the gap, the defect's charge goes from +1 to 0. (+1/0) lies 2.11 eV above the valence-band top and 1.16 eV below the conduction-band bottom. No negative state was found to be stable in the gap (though the crossing (0/−1) lies only 0.01 eV inside the conduction band).", "Counting from the valence-band top, the study from r²SCAN+rVV10's energies, in the same gap, has (+1/0) at 2.09 eV; (0/−1) at 3.07 eV.", "At a charge of +1, it has 8 S at 2.60 to 3.01 Å and 1 P at 3.36 Å, where Pr had 8 S at 2.84 to 3.25 Å and 1 P at 3.44 Å. At a charge of 0, with one unpaired electron and 80% of the atoms' spin on one Zr, it has 7 S at 2.63 to 2.88 Å and 1 P at 3.29 Å, where Pr had 8 S at 2.84 to 3.25 Å and 1 P at 3.44 Å (of which 1 S is now 3.67 Å away).", "HSE06 often makes so wide a gap too narrow, by a few tenths of an eV or, in the widest, by over 2 eV, so levels may lie further from one edge or both than is given, and one just inside the true gap may be missed."], "on_the_method": {"known_error": "Twenty donors' levels were 0.13 eV from measured ones on average, but the eight deeper than 0.1 eV were 0.3 off and the worst 1.2."}}, "run_times": {"this_property": ["Our DFT code, r²SCAN single point, 2 runs (52 atoms): 21 s (8 k-points) and 33 s (32 k-points) on 16 vCPUs (Intel Xeon).", "Our DFT code, r²SCAN single point with band energies, 4 runs (52 atoms): from 17 s (18 k-points, bands at 4 k-points) to 90 s (8 k-points, bands at 41 k-points) on 16 vCPUs (Intel Xeon), summing to 3.5 min.", "Our DFT code, HSE06 single point with band energies (52 atoms, 4 k-points, bands at 3 k-points): 13 min on 32 vCPUs (Intel Xeon).", "Our DFT code, r²SCAN DFPT Γ-point phonons, permittivity and Born charges with their ground state (52 atoms, 12 k-points, 16-point k-mesh for the field's response in a reduced basis): 2.4 h on 16 vCPUs (AMD EPYC).", "pydefect, finite-size charge corrections, 14 runs: 2 to 3 s each on 4 vCPUs, summing to 29 s.", "Its runs, timed or not, include those on the perfect crystal, and the semilocal search for the defect's structures."]}}